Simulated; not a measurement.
{"formula": "PbSn2Br6", "space_group": "R-3m", "property": "orbital make-up of the electronic states", "method": {"name": "r²SCAN+rVV10, with Löwdin's projections of the states", "program": "our DFT code", "known_error": "In our tests on 61 crystals, our DFT code and VASP agreed within 0.05 eV on a centre and 1 point on a share nine times in ten, but another choice of orbitals often changes a share by 10 to 60% of itself, and typically moves a centre by 0.1 eV, or by 0.3 for an early metal's d and 0.7 for a metal's p."}, "notes": ["Our DFT code projects the states on free atoms' orbitals, made orthogonal by Löwdin's method, and our own script averages over energy, so counts and shares are approximate.", "A shell's centre is the mean energy of the middle 80% of its filled states, over all its element's atoms, and its marks are the means around their 10% and 90% points. Its count includes its share of the bonds, so a formally empty shell has one too.", "Energies are from the valence-band top, and states are counted down to −17 eV. A shell may have gaps between its marks, so its centre is a mean and needn't be a level. Weight in a distant band can pull a mark far out, and the centre too.", "The shares of the highest filled and the lowest empty state are means over any states that are degenerate with them. Those within 0.3 eV can differ, since a flatter band nearby can outweigh that state.", "The rest of the states lies in shells that aren't named, such as most elements' outer s, or in no orbital, as between the atoms.", "These states are calculated without spin–orbit coupling, which would split Br 4p, Pb 6p and Sn 5p.", "The remaining notes are on the crystal's structure and ground state.", "Without spin–orbit coupling, the gap in r²SCAN+rVV10 of a halide of Tl or Pb is typically about 10% too narrow.", "With spin–orbit coupling a gap in r²SCAN+rVV10 is usually too narrow, so it needn't be nearer the real one than the gap without."], "structure": {"cell": {"a": 4.338, "c": 56.693}, "sites": [["Pb", "3a", 0, 0, 0], ["Sn", "6c", 0, 0, 0.4448], ["Br", "6c", 0, 0, 0.0824], ["Br", "6c", 0, 0, 0.1928], ["Br", "6c", 0, 0, 0.3032]], "relaxed_in": "r²SCAN+rVV10", "starting_structure": "a calculated one from the Open Quantum Materials Database"}, "values": {"filled_shells": {"Pb 6s": {"electrons_per_atom": 2.0, "centre_eV": -6.87, "lower_mark_eV": -8.1, "upper_mark_eV": -0.9}, "Pb 6p": {"electrons_per_atom": 1.4, "centre_eV": null, "lower_mark_eV": null, "upper_mark_eV": -2.2}, "Sn 5s": {"electrons_per_atom": 2.0, "centre_eV": -4.92, "lower_mark_eV": -6.8, "upper_mark_eV": -0.2}, "Sn 5p": {"electrons_per_atom": 1.4, "centre_eV": null, "lower_mark_eV": null, "upper_mark_eV": -2.3}, "Br 4p": {"electrons_per_atom": 5.3, "centre_eV": -2.29, "lower_mark_eV": -4.0, "upper_mark_eV": -0.8}}, "shares_within_0.3_eV_of_the_valence_band_top_percent": {"Br 4p": 71, "Sn 5s": 27, "the rest": 1}, "shares_within_0.3_eV_of_the_conduction_band_bottom_percent": {"Sn 5p": 80, "Br 4p": 4, "Pb 6p": 3, "the rest": 13}, "shares_of_the_highest_filled_state_percent": {"Br 4p": 72, "Sn 5s": 28}, "shares_of_the_lowest_empty_state_percent": {"Sn 5p": 80, "Pb 6p": 5, "Br 4p": 1, "the rest": 14}}, "ground_state": {"method": "r²SCAN+rVV10", "program": "our DFT code", "energy_above_hull_meV_per_atom": 49, "magnetic_order": "none"}, "notes_on_the_results": {"notes": ["Part of Pb 6p lies far down, among the s bands, which pull its lower mark down to −14.5 eV, and can pull its centre too, which comes out at −4.24 eV, so neither is given as a value.", "Part of Sn 5p lies far down, among the s bands, which pull its lower mark down to −14.0 eV, and can pull its centre too, which comes out at −4.15 eV, so neither is given as a value."]}, "run_times": {"this_property": ["Our DFT code, r²SCAN+rVV10 single point with density of states (9 atoms, 7×7×7 k-mesh, 15×15×15 k-mesh for the density of states): 40 s on 16 vCPUs (Intel Xeon)."]}}